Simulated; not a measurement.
{"formula": "La5Sb3", "space_group": "P6_3/mcm", "property": "magnetic moments under pressure", "method": {"name": "r²SCAN+rVV10, from cells of slightly less and more volume with the shape and atoms relaxed, at 0 K", "program": "dft", "known_error": "In our tests of r²SCAN on three strongly magnetic metals, the net moment's fall with pressure was within 12% of the measured one in two of them, but three times too small in YFe₂, and in 29 crystals whose d ln m/d ln V was 1 or more, another meta-GGA found no magnetic order in half, and typically differed by a factor of two in the rest."}, "notes": ["The values leave out spin–orbit coupling."], "caution": "The crystal's structure or ground state is in some doubt; see the notes after the results.", "structure": {"cell": {"a": 9.542, "c": 6.631}, "sites": [["La", "4d", "1/3", "2/3", 0], ["La", "6g", 0.2549, 0, 0.25], ["Sb", "6g", 0.6167, 0, 0.25]], "relaxed_in": "r²SCAN+rVV10", "starting_structure": "a calculated one from the Materials Project"}, "values": {"log_moment_slope_with_log_volume": 2.65, "hydrostatic_bulk_modulus_GPa": 58.1}, "ground_state": {"method": "r²SCAN+rVV10", "program": "dft", "energy_above_hull_meV_per_atom": 12, "magnetic_order": "ferromagnetic", "kind_of_order_is_decided_in_this_method": false}, "notes_on_the_results": {"notes": ["With 2% less and more volume (steps of 0.02 in ln V), and the shape and atoms relaxed, in the same magnetic order, the pressure changes by +1.21 and −1.11 GPa, which is a bulk modulus of 58.1 GPa. Each 1% of volume changes a by 0.28% and c by 0.43%.", "The integral of the spin density's size, which is 0.24 μB per atom, changes by −5.32% when squeezed and by +5.30% when stretched, so d ln m/d ln V is 2.65. The net moment changes by −0.086 and +0.085 μB per formula unit.", "The remaining notes are on the crystal's structure and ground state.", "Learned potentials relaxed some other structures of this formula and put them higher, and DFT didn't calculate them, so one may still be lower.", "The magnetic order is undecided, since the lowest states are too close to rank with confidence. DFT often gives a metal weak moments that the real one lacks, so this one's may not be real."]}, "run_times": {"this_property": ["r²SCAN+rVV10 relaxation in a fixed cell, 5 runs (16 atoms, 216 k-points, spin-polarised): from 56 s (1 step) to 1.8 min (4 steps) on 16 vCPUs (AMD EPYC), summing to 6.8 min."]}}